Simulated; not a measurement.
{"pair": "Se–Ta", "atomic_numbers": [34, 73], "series": ["Short-range repulsion between Se and another atom", "Short-range repulsion between Ta and another atom"], "about": "The energy of two neutral atoms as they're pushed together, over that of the separate atoms in the same method. It sets how an ion scatters and slows in plasma etching, sputtering and implantation. Each value is that of the lowest electronic state found with the nuclei at rest. A real collision can be too fast to stay in that state, and can eject electrons, and in a solid the neighbours change the last few eV.", "method": "All-electron calculations in PySCF, spin-unrestricted, with scalar relativity (spin-free X2C), Gaussian nuclei, density fitting and no spin–orbit coupling. The basis is Dyall's uncontracted all-electron triple-zeta one, to which we added even-tempered diffuse functions, and d and f functions in its gaps. It has no counterpoise correction. Of the functionals, r²SCAN is the main one, and only ωB97M-V has a term for dispersion.", "search": "At each distance r²SCAN searched the spins and the numbers of filled σ, π, δ and φ orbitals, in the like double-zeta basis, with real orbitals and the symmetry C2v. It moved one electron at a time, tried the neighbouring distances' configurations and orbitals, and tried opposite spins on the two atoms. The other methods ranked up to twelve of its configurations within 2 eV of its lowest, in that basis. Its own lowest few and each of theirs were then run in the triple-zeta basis, where each method gives its lowest. They all start from r²SCAN's orbitals, so they can miss a state that it puts higher or lacks, as where Hartree–Fock would part the two spins further, or slide into another of the same symmetry. No solution's stability was tested, so one may be a saddle point, and too high. For each free atom, up to eight within 2 eV were run in every method. A d-block atom was also run from every high-spin filling of its s and d orbitals, and of their hybrids. Under about 100 eV, Hartree–Fock then made a like search of its own for the pair, and gives the lower of its two results. MP2 and CCSD(T) weren't run on that search's states.", "correlated_methods": "CCSD(T) is unrestricted MP2 in the triple-zeta basis, plus the difference between CCSD(T) and MP2 in the double-zeta one, without its highest empty orbitals. For the pair it's the lowest over the configurations that are lowest in r²SCAN, ωB97M-V or MP2. A run with an amplitude over 0.6 has broken down, and isn't counted, for the pair or for an atom. CCSD(T) also needs the same Hartree–Fock determinant in both bases. So under 100 eV it isn't given where a jump in the difference between their MP2 correlation energies suggests otherwise, as at about 0.2% of points. MP2 and CCSD(T) correlate the outer 43 of the 107 electrons, and are given only at distances where a gap still lies between those and the rest. In MP2 tests of four heavy pairs that freeze shallow shells, that raised the repulsion by up to 4% at 20 to 110 eV, and by up to 16% at a few eV.", "formulas": "ZBL, Kr–C and Molière aren't calculations of this pair. They're the general screened Coulomb formulas that simulators of sputtering and implantation use, with the last two on Firsov's screening length, as in SDTrimSP's manual (Mutzke et al., report IPP 2019-02).", "numerical_checks": "A sample of 89 pairs was searched again, about twice as widely. Atoms with open d shells are the hardest to search, and there is one such atom in 39 of those pairs, and two in 14. Of the sample's 1845 distances, the second search was over 0.05 eV lower at 5 (at worst by 0.08 eV, for Mg–La at 2.2 Å, or 4% of its energy of 2.11 eV), and the first at 4 (at worst by 0.12 eV, for Br–Zr at 2 Å, or 7.1% of its energy of -1.67 eV). At 24 test geometries of 12 pairs, a much finer grid, exact integrals on the same density, and dropping fewer nearly dependent functions each moved r²SCAN's repulsion by at most 0.004 eV, and at most 0.7%.", "lab_check": "This sort of pair hasn't been checked against measurements, which we have only for pairs of noble gases. Pairs of noble gases missed our check against 26 curves of 14 pairs, which were fitted to the scattering of fast beams between 1954 and 1974, and mostly come from one review (Leonas, Sov. Phys. Usp. 15, 266 (1973)). At the middles of those curves, from 0.4 to 78 eV, r²SCAN's closest approach is off by a mean 5.4% (the mark was 5%, the signed mean is +3.7% and the worst 13%), CCSD(T)'s by 5.4% and the ZBL formula's by 9.7%. In its changes between pairs, of a mean 0.61 Å, r²SCAN is off by 21% (the mark was a third), with the right sign in 219 of the 222 over 0.1 Å.", "doubts": ["All the methods lack spin–orbit coupling, which is strong in Ta. In rough tests of six pairs with W, Pt, Pb or Bi (smeared r²SCAN without spin, in the double-zeta basis), it raised the repulsion by 8 to 48% at 2 to 5 eV, and moved it by up to 5% near 35 eV, and by at most 0.6% over 200 eV. So the last few eV are probably too low, and the free atom's spin needn't be the real one's."], "free_atoms_in_r²SCAN": {"Se": {"spin": 2, "highest_filled_level_eV": -5.98}, "Ta": {"spin": 3, "highest_filled_level_eV": -4.72}}, "energies_eV": [{"distance_Å": 0.35, "r²SCAN": 8522.2, "LDA": 8504.2, "PBE0": 8517.0, "ωB97M-V": 8521.8, "Hartree–Fock": 8521.4, "ZBL": 9467.1, "Kr–C": 8624.4, "Molière": 9780.1}, {"distance_Å": 0.4, "r²SCAN": 5791.2, "LDA": 5776.9, "PBE0": 5787.8, "ωB97M-V": 5791.9, "Hartree–Fock": 5792.2, "ZBL": 6525.9, "Kr–C": 5896.7, "Molière": 6993.9}, {"distance_Å": 0.45, "r²SCAN": 4074.0, "LDA": 4062.1, "PBE0": 4071.8, "ωB97M-V": 4075.4, "Hartree–Fock": 4076.9, "ZBL": 4625.6, "Kr–C": 4140.4, "Molière": 5108.1}, {"distance_Å": 0.5, "r²SCAN": 2929.8, "LDA": 2919.6, "PBE0": 2928.4, "ωB97M-V": 2931.6, "Hartree–Fock": 2935.1, "ZBL": 3353.6, "Kr–C": 2971.8, "Molière": 3789.0}, {"distance_Å": 0.6, "r²SCAN": 1538.3, "LDA": 1531.1, "PBE0": 1537.7, "ωB97M-V": 1540.0, "Hartree–Fock": 1542.2, "MP2": 1534.1, "CCSD(T)": 1537.2, "ZBL": 1857.8, "Kr–C": 1613.6, "Molière": 2154.5}, {"distance_Å": 0.7, "r²SCAN": 848.3, "LDA": 843.0, "PBE0": 848.2, "ωB97M-V": 849.9, "Hartree–Fock": 851.7, "MP2": 844.4, "CCSD(T)": 847.0, "ZBL": 1084.9, "Kr–C": 923.9, "Molière": 1263.2}, {"distance_Å": 0.8, "r²SCAN": 498.9, "LDA": 494.3, "PBE0": 499.0, "ωB97M-V": 500.3, "Hartree–Fock": 502.9, "MP2": 495.6, "CCSD(T)": 498.0, "ZBL": 658.8, "Kr–C": 549.7, "Molière": 756.7}, {"distance_Å": 0.9, "r²SCAN": 306.5, "LDA": 302.3, "PBE0": 306.6, "ωB97M-V": 307.8, "Hartree–Fock": 311.4, "MP2": 303.8, "CCSD(T)": 306.1, "ZBL": 412.7, "Kr–C": 336.2, "Molière": 460.6}, {"distance_Å": 1.0, "r²SCAN": 192.5, "LDA": 188.7, "PBE0": 192.7, "ωB97M-V": 193.7, "Hartree–Fock": 198.0, "MP2": 190.3, "CCSD(T)": 192.5, "ZBL": 265.4, "Kr–C": 209.9, "Molière": 283.9}, {"distance_Å": 1.1, "r²SCAN": 122.5, "LDA": 119.2, "PBE0": 122.9, "ωB97M-V": 123.8, "Hartree–Fock": 128.2, "MP2": 120.8, "CCSD(T)": 122.7, "ZBL": 174.5, "Kr–C": 133.1, "Molière": 176.7}, {"distance_Å": 1.2, "r²SCAN": 78.9, "LDA": 76.07, "PBE0": 79.29, "ωB97M-V": 80.03, "Hartree–Fock": 83.73, "MP2": 77.44, "CCSD(T)": 79.27, "ZBL": 117.1, "Kr–C": 85.39, "Molière": 110.9}, {"distance_Å": 1.3, "r²SCAN": 50.13, "LDA": 47.66, "PBE0": 50.5, "ωB97M-V": 51.18, "Hartree–Fock": 54.81, "MP2": 48.97, "CCSD(T)": 50.61, "ZBL": 80.08, "Kr–C": 55.29, "Molière": 70.13}, {"distance_Å": 1.4, "r²SCAN": 31.0, "LDA": 28.93, "PBE0": 31.45, "ωB97M-V": 32.18, "Hartree–Fock": 35.69, "MP2": 30.2, "CCSD(T)": 31.77, "ZBL": 55.68, "Kr–C": 36.06, "Molière": 44.6}, {"distance_Å": 1.5, "r²SCAN": 18.03, "LDA": 15.96, "PBE0": 18.39, "ωB97M-V": 18.9, "Hartree–Fock": 22.46, "MP2": 17.18, "CCSD(T)": 18.51, "ZBL": 39.3, "Kr–C": 23.66, "Molière": 28.51}, {"distance_Å": 1.6, "r²SCAN": 9.285, "LDA": 7.366, "PBE0": 9.582, "ωB97M-V": 10.03, "Hartree–Fock": 13.46, "MP2": 8.516, "CCSD(T)": 9.688, "ZBL": 28.13, "Kr–C": 15.6, "Molière": 18.3}, {"distance_Å": 1.8, "r²SCAN": -0.321, "LDA": -1.935, "PBE0": -0.058, "ωB97M-V": 0.326, "Hartree–Fock": 3.268, "MP2": -0.837, "CCSD(T)": -0.016, "ZBL": 14.94, "Kr–C": 6.868, "Molière": 7.63}, {"distance_Å": 2.0, "r²SCAN": -4.13, "LDA": -5.489, "PBE0": -3.848, "ωB97M-V": -3.477, "Hartree–Fock": -1.057, "MP2": -4.295, "CCSD(T)": -3.853, "ZBL": 8.246, "Kr–C": 3.063, "Molière": 3.221}], "closest_approach": {"about": "The turning point of a head-on collision with that energy in the centre-of-mass frame, by interpolating each method's energies.", "values": [{"energy_eV": 1, "distance_Å": {"r²SCAN": 1.758, "LDA": 1.714, "PBE0": 1.766, "ωB97M-V": 1.778, "Hartree–Fock": 1.876, "MP2": 1.742, "CCSD(T)": 1.768, "ZBL": 2.787, "Kr–C": 2.282, "Molière": 2.275}, "formulas'_errors_in_%_of_r²SCAN's_distance": {"ZBL": 58.5, "Kr–C": 29.7, "Molière": 29.4}, "of_the_methods_but_Hartree–Fock": {"spread_in_%_of_r²SCAN's_distance": 3.6, "against_ZBL": "all stop the atoms closer together"}}, {"energy_eV": 3, "distance_Å": {"r²SCAN": 1.709, "LDA": 1.672, "PBE0": 1.715, "ωB97M-V": 1.724, "Hartree–Fock": 1.808, "MP2": 1.694, "CCSD(T)": 1.716, "ZBL": 2.364, "Kr–C": 2.005, "Molière": 2.017}, "formulas'_errors_in_%_of_r²SCAN's_distance": {"ZBL": 38.4, "Kr–C": 17.4, "Molière": 18.0}, "of_the_methods_but_Hartree–Fock": {"spread_in_%_of_r²SCAN's_distance": 3.0, "against_ZBL": "all stop the atoms closer together"}}, {"energy_eV": 10, "distance_Å": {"r²SCAN": 1.59, "LDA": 1.565, "PBE0": 1.594, "ωB97M-V": 1.6, "Hartree–Fock": 1.652, "MP2": 1.58, "CCSD(T)": 1.596, "ZBL": 1.934, "Kr–C": 1.708, "Molière": 1.738}, "formulas'_errors_in_%_of_r²SCAN's_distance": {"ZBL": 21.6, "Kr–C": 7.4, "Molière": 9.3}, "of_the_methods_but_Hartree–Fock": {"spread_in_%_of_r²SCAN's_distance": 2.3, "against_ZBL": "all stop the atoms closer together"}}, {"energy_eV": 30, "distance_Å": {"r²SCAN": 1.406, "LDA": 1.393, "PBE0": 1.409, "ωB97M-V": 1.414, "Hartree–Fock": 1.439, "MP2": 1.401, "CCSD(T)": 1.411, "ZBL": 1.58, "Kr–C": 1.443, "Molière": 1.489}, "formulas'_errors_in_%_of_r²SCAN's_distance": {"ZBL": 12.4, "Kr–C": 2.6, "Molière": 5.8}, "of_the_methods_but_Hartree–Fock": {"spread_in_%_of_r²SCAN's_distance": 1.5, "against_ZBL": "all stop the atoms closer together"}}, {"energy_eV": 100, "distance_Å": {"r²SCAN": 1.146, "LDA": 1.139, "PBE0": 1.147, "ωB97M-V": 1.149, "Hartree–Fock": 1.158, "MP2": 1.143, "CCSD(T)": 1.147, "ZBL": 1.241, "Kr–C": 1.164, "Molière": 1.223}, "formulas'_errors_in_%_of_r²SCAN's_distance": {"ZBL": 8.3, "Kr–C": 1.6, "Molière": 6.7}, "of_the_methods_but_Hartree–Fock": {"spread_in_%_of_r²SCAN's_distance": 0.8, "against_ZBL": "all stop the atoms closer together"}}, {"energy_eV": 300, "distance_Å": {"r²SCAN": 0.904, "LDA": 0.902, "PBE0": 0.905, "ωB97M-V": 0.905, "Hartree–Fock": 0.908, "MP2": 0.903, "CCSD(T)": 0.904, "ZBL": 0.972, "Kr–C": 0.924, "Molière": 0.988}, "formulas'_errors_in_%_of_r²SCAN's_distance": {"ZBL": 7.4, "Kr–C": 2.1, "Molière": 9.3}, "of_the_methods_but_Hartree–Fock": {"spread_in_%_of_r²SCAN's_distance": 0.4, "against_ZBL": "all stop the atoms closer together"}}, {"energy_eV": 1000, "distance_Å": {"r²SCAN": 0.671, "LDA": 0.67, "PBE0": 0.671, "ωB97M-V": 0.672, "Hartree–Fock": 0.672, "MP2": 0.67, "CCSD(T)": 0.671, "ZBL": 0.716, "Kr–C": 0.685, "Molière": 0.745}, "formulas'_errors_in_%_of_r²SCAN's_distance": {"ZBL": 6.6, "Kr–C": 2.1, "Molière": 11.0}, "of_the_methods_but_Hartree–Fock": {"spread_in_%_of_r²SCAN's_distance": 0.2, "against_ZBL": "all stop the atoms closer together"}}, {"energy_eV": 3000, "distance_Å": {"r²SCAN": 0.4964, "LDA": 0.4959, "PBE0": 0.4963, "ωB97M-V": 0.4965, "Hartree–Fock": 0.4967, "ZBL": 0.518, "Kr–C": 0.4985, "Molière": 0.541}, "formulas'_errors_in_%_of_r²SCAN's_distance": {"ZBL": 4.4, "Kr–C": 0.4, "Molière": 8.9}, "of_the_methods_but_Hartree–Fock": {"spread_in_%_of_r²SCAN's_distance": 0.1, "against_ZBL": "all stop the atoms closer together"}}]}, "momentum_transfer_cross_section": {"about": "The classical scattering integral of 1 − cos θ over the impact area, at that energy in the centre-of-mass frame, by our own quadrature. A calculated curve counts only where it's positive, so the pair's attraction is left out. The nuclear stopping is the energy that the moving atom loses to one at rest, integrated over the impact area, and so is that area times half its loss in a head-on collision. It's for the elements' mean masses, and leaves out electronic stopping.", "values": [{"energy_eV": 100, "area_Å²": {"r²SCAN": 4.78, "LDA": 4.71, "PBE0": 4.79, "ωB97M-V": 4.8, "Hartree–Fock": 4.89, "MP2": 4.74, "CCSD(T)": 4.79, "ZBL": 5.58, "Kr–C": 4.85, "Molière": 5.28}, "formulas'_errors_in_%_of_r²SCAN's_area": {"ZBL": 16.9, "Kr–C": 1.5, "Molière": 10.5}, "nuclear_stopping": {"Se on Ta": {"energy_in_the_laboratory_eV": 144, "eV_Å²": {"r²SCAN": 290.0, "ZBL": 339.0}}, "Ta on Se": {"energy_in_the_laboratory_eV": 329, "eV_Å²": {"r²SCAN": 665.0, "ZBL": 777.0}}}}, {"energy_eV": 300, "area_Å²": {"r²SCAN": 3.05, "LDA": 3.03, "PBE0": 3.05, "ωB97M-V": 3.06, "Hartree–Fock": 3.08, "MP2": 3.04, "CCSD(T)": 3.05, "ZBL": 3.49, "Kr–C": 3.14, "Molière": 3.54}, "formulas'_errors_in_%_of_r²SCAN's_area": {"ZBL": 14.4, "Kr–C": 2.8, "Molière": 16.0}, "nuclear_stopping": {"Se on Ta": {"energy_in_the_laboratory_eV": 431, "eV_Å²": {"r²SCAN": 556.0, "ZBL": 636.0}}, "Ta on Se": {"energy_in_the_laboratory_eV": 987, "eV_Å²": {"r²SCAN": 1270.0, "ZBL": 1460.0}}}}, {"energy_eV": 1000, "area_Å²": {"r²SCAN": 1.71, "LDA": 1.71, "PBE0": 1.71, "ωB97M-V": 1.71, "Hartree–Fock": 1.72, "MP2": 1.71, "CCSD(T)": 1.71, "ZBL": 1.96, "Kr–C": 1.79, "Molière": 2.1}, "formulas'_errors_in_%_of_r²SCAN's_area": {"ZBL": 14.2, "Kr–C": 4.5, "Molière": 22.4}, "nuclear_stopping": {"Se on Ta": {"energy_in_the_laboratory_eV": 1436, "eV_Å²": {"r²SCAN": 1040.0, "ZBL": 1190.0}}, "Ta on Se": {"energy_in_the_laboratory_eV": 3291, "eV_Å²": {"r²SCAN": 2380.0, "ZBL": 2720.0}}}}, {"energy_eV": 3000, "area_Å²": {"r²SCAN": 0.961, "LDA": 0.959, "PBE0": 0.96, "ωB97M-V": 0.961, "Hartree–Fock": 0.961, "ZBL": 1.06, "Kr–C": 0.983, "Molière": 1.17}, "formulas'_errors_in_%_of_r²SCAN's_area": {"ZBL": 10.8, "Kr–C": 2.3, "Molière": 21.3}, "nuclear_stopping": {"Se on Ta": {"energy_in_the_laboratory_eV": 4309, "eV_Å²": {"r²SCAN": 1750.0, "ZBL": 1940.0}}, "Ta on Se": {"energy_in_the_laboratory_eV": 9874, "eV_Å²": {"r²SCAN": 4010.0, "ZBL": 4450.0}}}}]}, "electronic_states": {"about": "In r²SCAN. The screening is the energy as a share of the bare nuclei's repulsion. The spin is the excess of electrons with one spin over those with the other, or 2S. Where S² is well over S(S + 1), the determinant mixes several spin states, and its spin needn't be the true ground state's. Other methods' spins are given where their lowest configuration's differs. A dipole is positive if the second atom's end is. The next configuration's energy is over the lowest's, and is given only where one that was run lies within 1 eV. It has to differ in its numbers of σ, π, δ or φ electrons, or of doubly filled orbitals.", "values": [{"distance_Å": 0.35, "screening": 0.0835, "electrons": "39 σ, 44 π, 20 δ, 4 φ", "spin": 1, "S²": 0.75, "highest_filled_level_eV": -2.43, "dipole_D": 0.74, "starts_tried": 5}, {"distance_Å": 0.4, "screening": 0.0648, "electrons": "39 σ, 44 π, 20 δ, 4 φ", "spin": 1, "S²": 0.75, "highest_filled_level_eV": -2.18, "dipole_D": 2.75, "next_configuration_eV": 0.39, "starts_tried": 8}, {"distance_Å": 0.45, "screening": 0.0513, "electrons": "38 σ, 45 π, 20 δ, 4 φ", "spin": 1, "S²": 0.76, "highest_filled_level_eV": -2.0, "dipole_D": -2.16, "next_configuration_eV": 0.12, "starts_tried": 6}, {"distance_Å": 0.5, "screening": 0.041, "electrons": "39 σ, 44 π, 20 δ, 4 φ", "spin": 1, "S²": 0.75, "highest_filled_level_eV": -2.36, "dipole_D": -2.25, "next_configuration_eV": 0.47, "starts_tried": 6}, {"distance_Å": 0.6, "screening": 0.0258, "electrons": "39 σ, 44 π, 20 δ, 4 φ", "spin": 1, "S²": 0.75, "highest_filled_level_eV": -3.82, "dipole_D": -0.77, "starts_tried": 6}, {"distance_Å": 0.7, "screening": 0.0166, "electrons": "39 σ, 44 π, 20 δ, 4 φ", "spin": 1, "S²": 0.75, "highest_filled_level_eV": -3.77, "dipole_D": -1.19, "starts_tried": 6}, {"distance_Å": 0.8, "screening": 0.0112, "electrons": "39 σ, 44 π, 20 δ, 4 φ", "spin": 1, "S²": 0.75, "highest_filled_level_eV": -3.87, "dipole_D": -1.15, "starts_tried": 8}, {"distance_Å": 0.9, "screening": 0.00772, "electrons": "39 σ, 44 π, 20 δ, 4 φ", "spin": 1, "S²": 0.75, "highest_filled_level_eV": -4.05, "dipole_D": -0.91, "starts_tried": 12}, {"distance_Å": 1.0, "screening": 0.00539, "electrons": "39 σ, 44 π, 20 δ, 4 φ", "spin": 1, "S²": 0.75, "highest_filled_level_eV": -3.97, "dipole_D": -0.66, "next_configuration_eV": 0.58, "starts_tried": 15}, {"distance_Å": 1.1, "screening": 0.00377, "electrons": "40 σ, 44 π, 19 δ, 4 φ", "spin": 1, "S²": 0.83, "highest_filled_level_eV": -4.19, "dipole_D": -1.51, "next_configuration_eV": 0.46, "starts_tried": 17}, {"distance_Å": 1.2, "screening": 0.00265, "electrons": "41 σ, 44 π, 18 δ, 4 φ", "spin": 3, "S²": 3.77, "highest_filled_level_eV": -3.98, "dipole_D": -1.97, "spin_in_other_methods": {"Hartree–Fock": 5}, "next_configuration_eV": 0.02, "starts_tried": 40}, {"distance_Å": 1.3, "screening": 0.00182, "electrons": "41 σ, 44 π, 18 δ, 4 φ", "spin": 3, "S²": 3.77, "highest_filled_level_eV": -4.09, "dipole_D": -1.33, "spin_in_other_methods": {"Hartree–Fock": 5}, "next_configuration_eV": 0.82, "starts_tried": 44}, {"distance_Å": 1.4, "screening": 0.00121, "electrons": "41 σ, 44 π, 18 δ, 4 φ", "spin": 3, "S²": 3.76, "highest_filled_level_eV": -4.39, "dipole_D": 0.14, "spin_in_other_methods": {"LDA": 1, "ωB97M-V": 1, "CCSD(T)": 1}, "next_configuration_eV": 0.11, "starts_tried": 36}, {"distance_Å": 1.5, "screening": 0.000757, "electrons": "42 σ, 44 π, 17 δ, 4 φ", "spin": 1, "S²": 1.38, "highest_filled_level_eV": -4.26, "dipole_D": 0.82, "spin_in_other_methods": {"Hartree–Fock": 3}, "next_configuration_eV": 0.07, "starts_tried": 36}, {"distance_Å": 1.6, "screening": 0.000416, "electrons": "42 σ, 44 π, 17 δ, 4 φ", "spin": 1, "S²": 1.31, "highest_filled_level_eV": -4.12, "dipole_D": 1.31, "spin_in_other_methods": {"Hartree–Fock": 3}, "next_configuration_eV": 0.16, "starts_tried": 40}, {"distance_Å": 1.8, "screening": -1.62e-05, "electrons": "42 σ, 44 π, 17 δ, 4 φ", "spin": 1, "S²": 1.3, "highest_filled_level_eV": -4.16, "dipole_D": 2.01, "spin_in_other_methods": {"Hartree–Fock": 3}, "next_configuration_eV": 0.19, "starts_tried": 41}, {"distance_Å": 2.0, "screening": -0.000231, "electrons": "42 σ, 44 π, 17 δ, 4 φ", "spin": 1, "S²": 1.35, "highest_filled_level_eV": -4.39, "dipole_D": 2.68, "spin_in_other_methods": {"Hartree–Fock": 3}, "next_configuration_eV": 0.11, "starts_tried": 45}]}, "convergence_with_the_basis": [{"distance_Å": 0.5, "r²SCAN_eV": {"double_zeta": 2957.4, "triple_zeta": 2929.8, "quadruple_zeta": 2925.1}, "triple_over_quadruple_in_%": 0.2}, {"distance_Å": 0.9, "r²SCAN_eV": {"double_zeta": 309.9, "triple_zeta": 306.5, "quadruple_zeta": 304.7}, "triple_over_quadruple_in_%": 0.6}, {"distance_Å": 1.4, "r²SCAN_eV": {"double_zeta": 31.24, "triple_zeta": 31.0, "quadruple_zeta": 30.73}, "triple_over_quadruple_in_%": 0.9}, {"distance_Å": 1.6, "r²SCAN_eV": {"double_zeta": 9.437, "triple_zeta": 9.285, "quadruple_zeta": 9.179}, "triple_over_quadruple_in_%": 1.2}], "against_VASP": {"about": "How close VASP's PAW files can come. These are other runs than those above: r²SCAN without spin and with Fermi smearing of 0.3 eV, for the pair and its atoms, so that both codes treat spin and occupations alike. The values are free energies. VASP had its PBE-made files, a cubic box of 11 Å and the stated cutoff. Its error is against PySCF with all electrons, and includes those of its frozen cores, its overlapping spheres, its cutoff and its box, and that of PySCF's basis. The box's reached 3.5% in tests with Cs, at 3 eV. VASP's error is given as a percentage only where the all-electron repulsion is over 3 eV. A null is a run that didn't converge or finish, as VASP's may not where its spheres overlap far.", "values": [{"distance_Å": 1.1, "all_electrons_eV": 121.2, "VASP_eV": {"Se and Ta at 400 eV": 66.04, "Se and Ta_pv at 400 eV": 81.28, "Se_sv_GW and Ta_sv_GW at 900 eV": 129.6}, "error_in_%": {"Se and Ta at 400 eV": -45.5, "Se and Ta_pv at 400 eV": -32.9, "Se_sv_GW and Ta_sv_GW at 900 eV": 6.9}}, {"distance_Å": 1.2, "all_electrons_eV": 77.77, "VASP_eV": {"Se and Ta at 400 eV": 49.02, "Se and Ta_pv at 400 eV": 57.06, "Se_sv_GW and Ta_sv_GW at 900 eV": 80.21}, "error_in_%": {"Se and Ta at 400 eV": -37.0, "Se and Ta_pv at 400 eV": -26.6, "Se_sv_GW and Ta_sv_GW at 900 eV": 3.1}}, {"distance_Å": 1.3, "all_electrons_eV": 49.57, "VASP_eV": {"Se and Ta at 400 eV": 35.63, "Se and Ta_pv at 400 eV": 39.7, "Se_sv_GW and Ta_sv_GW at 900 eV": 50.27}, "error_in_%": {"Se and Ta at 400 eV": -28.1, "Se and Ta_pv at 400 eV": -19.9, "Se_sv_GW and Ta_sv_GW at 900 eV": 1.4}}, {"distance_Å": 1.4, "all_electrons_eV": 30.24, "VASP_eV": {"Se and Ta at 400 eV": 24.32, "Se and Ta_pv at 400 eV": 26.23, "Se_sv_GW and Ta_sv_GW at 900 eV": 30.57}, "error_in_%": {"Se and Ta at 400 eV": -19.6, "Se and Ta_pv at 400 eV": -13.2, "Se_sv_GW and Ta_sv_GW at 900 eV": 1.1}}, {"distance_Å": 1.5, "all_electrons_eV": 17.09, "VASP_eV": {"Se and Ta at 400 eV": 14.89, "Se and Ta_pv at 400 eV": 15.73, "Se_sv_GW and Ta_sv_GW at 900 eV": 17.26}, "error_in_%": {"Se and Ta at 400 eV": -12.9, "Se and Ta_pv at 400 eV": -7.9, "Se_sv_GW and Ta_sv_GW at 900 eV": 1.0}}, {"distance_Å": 1.6, "all_electrons_eV": 8.307, "VASP_eV": {"Se and Ta at 400 eV": 7.553, "Se and Ta_pv at 400 eV": 7.968, "Se_sv_GW and Ta_sv_GW at 900 eV": 8.369}, "error_in_%": {"Se and Ta at 400 eV": -9.1, "Se and Ta_pv at 400 eV": -4.1, "Se_sv_GW and Ta_sv_GW at 900 eV": 0.7}}, {"distance_Å": 1.8, "all_electrons_eV": -1.282, "VASP_eV": {"Se and Ta at 400 eV": -1.416, "Se and Ta_pv at 400 eV": -1.249, "Se_sv_GW and Ta_sv_GW at 900 eV": -1.293}}, {"distance_Å": 2.0, "all_electrons_eV": -5.033, "VASP_eV": {"Se and Ta at 400 eV": -5.09, "Se and Ta_pv at 400 eV": -5.02, "Se_sv_GW and Ta_sv_GW at 900 eV": -5.043}}, {"distance_Å": 2.2, "all_electrons_eV": -5.999, "VASP_eV": {"Se and Ta at 400 eV": -6.003, "Se and Ta_pv at 400 eV": -5.989, "Se_sv_GW and Ta_sv_GW at 900 eV": -6.0}}, {"distance_Å": 2.4, "all_electrons_eV": -5.696, "VASP_eV": {"Se and Ta at 400 eV": -5.661, "Se and Ta_pv at 400 eV": -5.679, "Se_sv_GW and Ta_sv_GW at 900 eV": -5.688}}]}, "run_times": ["a free atom's levels in PySCF, in r²SCAN and then Hartree–Fock, to choose its frozen core, 2 runs (1 atoms): 7 to 37 s each on 16 vCPUs (AMD EPYC).", "all-electron runs of a free atom in PySCF: a search of its configurations in r²SCAN, and then LDA, PBE0, ωB97M-V, Hartree–Fock, MP2 and CCSD(T), 2 runs (1 atoms): 25 to 904 s each on 16 vCPUs (AMD EPYC).", "all-electron runs of the pair at each distance in PySCF: a search of its configurations in r²SCAN, and then LDA, PBE0, ωB97M-V, Hartree–Fock, MP2 and CCSD(T) (2 atoms): 12,857 s on 32 vCPUs (Intel Xeon).", "a search of the pair's configurations, in all-electron Hartree–Fock in PySCF (2 atoms): 2,628 s on 32 vCPUs (AMD EPYC).", "all-electron runs of a free atom in PySCF, from each high-spin filling of its s and d orbitals: r²SCAN, LDA, PBE0, ωB97M-V, Hartree–Fock, MP2 and CCSD(T) (1 atoms): 294 s on 16 vCPUs (AMD EPYC).", "all-electron r²SCAN single points without spin in PySCF, of the pair and its atoms (2 atoms): 215 s on 16 vCPUs (AMD EPYC)."]}